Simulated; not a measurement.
{"formula": "La2Co3RuP4", "space_group": "P-4m2", "property": "Bader charges", "method": {"name": "r²SCAN, with Bader's analysis of the density", "program": "our DFT code", "known_error": "In our tests on over 100 crystals, our DFT code's and VASP's mean charges of an element differed by 0.01 e in the median, and by about 0.3 e at most, in perchlorates, where our DFT code's match a calculation with all the electrons."}, "notes": ["Sites are numbered by element in the order of the structure's list, and are given only where an element's atoms differ by 0.05 e or more.", "A Bader charge is not an oxidation state: in a salt it's usually smaller, and in an alloy it also counts how the atoms share the space.", "Our own script averages the atoms' charges, and gives any maximum of the density on a bond between two like atoms of a non-metal or metalloid to those atoms.", "Electrons between the atoms, as in an electride, count as an atom's unless the density has a maximum there.", "The remaining notes are on the crystal's structure and ground state.", "r²SCAN puts the magnetic metals Cr, Fe and Co too low in energy beside many of their compounds, so one that has been made can seem unstable, most of all where that element is among its competing phases."], "values": {"mean_charges_e": {"La": 1.53, "Co": -0.03, "Ru": -0.22, "P": -0.69}, "charges_of_unlike_sites_e": {"Co1": 0.08, "Co2": -0.08, "P1": -0.6, "P2": -0.6, "P3": -0.77}, "mean_basin_volumes_Å3": {"La": 18.7, "Co": 11.9, "Ru": 16.3, "P": 16.0}}, "structure": {"cell": {"a": 4.047, "c": 9.371}, "sites": [["La", "2g", 0, 0.5, 0.2626], ["Co", "1a", 0, 0, 0], ["Co", "2g", 0, 0.5, 0.6071], ["Ru", "1b", 0.5, 0.5, 0], ["P", "1c", 0.5, 0.5, 0.5], ["P", "1d", 0, 0, 0.5], ["P", "2g", 0, 0.5, 0.8671]], "relaxed_in": "r²SCAN", "starting_structure": "a calculated one from the Alexandria database"}, "ground_state": {"method": "r²SCAN", "program": "our DFT code", "energy_above_hull_meV_per_atom": 71, "magnetic_order": "none"}, "run_times": {"this_property": ["Our DFT code, r²SCAN single point with Bader charges (10 atoms, 576 k-points): 39 s on 4 vCPUs (AMD EPYC)."]}}